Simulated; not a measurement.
{"formula": "Mg8PdAu2", "space_group": "Immm", "property": "Mössbauer parameters", "of": {"nucleus": "197Au"}, "method": {"name": "r²SCAN", "program": "dft", "known_error": "Those of linear gold(I) were 11 to 38% too small, and those of square-planar gold(III) up to 1.9 mm/s off, most of all where the measured one is near zero."}, "notes": ["Spin–orbit coupling is left out, which can move the gradients at and beside Au. In our tests it moved some heavy elements' by next to nothing, and Bi's in Bi₂Se₃ by over half.", "Where the asymmetry is near 1, the signs and Vzz's axis say little.", "The line was fitted to shifts from −1.47 to +2.45 mm/s, so one outside that range may be further off."], "values": {"sites": {"Au": {"isomer_shift_mm_per_s": null, "quadrupole_splitting_mm_per_s": -0.48, "Vzz_1e21_V_per_m2": -4.0, "asymmetry": 0.88, "Vzz_axis": "along a"}}}, "structure": {"cell": {"a": 4.486, "b": 7.488, "c": 12.479}, "sites": [["Mg", "4g", 0, 0.3059, 0], ["Mg", "4i", 0, 0, 0.142], ["Mg", "8l", 0, 0.2221, 0.3433], ["Pd", "2b", 0, 0.5, 0.5], ["Au", "4j", 0.5, 0, 0.3087]], "relaxed_in": "r²SCAN", "starting_structure": "a calculated one from the Alexandria database"}, "ground_state": {"method": "r²SCAN", "program": "dft", "energy_above_hull_meV_per_atom": 37, "magnetic_order": "none"}, "notes_on_the_results": {"notes": ["The parameters are for atoms at rest. Velocities are for the γ ray of 77.3 keV. The splitting has the sign of eQVzz, for the ground level's tabulated quadrupole moment Q of +547 mb (Stone, IAEA, INDC(NDS)-0833, 2021).", "At Au the isomer shift comes out as +5.22 mm/s.", "At Au, a coarser mesh of k-points changes the quadrupole splitting by 0.08 mm/s.", "By Löwdin's projections in the DFT code, Au's d orbitals hold 9.82 electrons, and dxy + dx²−y² − (dxz + dyz)/2 − dz² is 0.00, with z along the axis of Vzz. These counts move charge from anions to cations, so they compare only between sites with like neighbours, and to about 0.03 electron. A positive imbalance makes Vzz more positive, but uneven p orbitals, which aren't counted, often outweigh it.", "The isomer shift is against a source in Pt, from the density at the nucleus by a straight line that is fitted to the measured shifts of 12 sites. It misses those by nearly a fifth of their range, so the shift isn't given as a value."]}, "run_times": {"this_property": ["r²SCAN single point with electric field gradients (11 atoms, 960 k-points): 1.9 min on 4 vCPUs (Intel Xeon).", "r²SCAN single point with electric field gradients on a coarser k-mesh as a check (11 atoms, 480 k-points): 46 s on 4 vCPUs (Intel Xeon).", "r²SCAN single point (11 atoms, 480 k-points): 16 s on 16 vCPUs (Intel Xeon).", "Together these used 15 vCPU-minutes."]}}